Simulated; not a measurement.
{"formula": "Li4Y3PuSe8", "space_group": "R-3m", "property": "band gap", "method": {"name": "HSE06, without phonons or spin–orbit coupling", "program": "dft", "known_error": "We have no test on such magnets, and in our tests on four magnetic dioxides of actinides HSE06 missed the measured gap by 0.3 eV on average."}, "notes": ["Spin–orbit coupling, which is left out, splits a partly filled f shell, and may change this gap markedly.", "The remaining notes are on the crystal's structure and ground state.", "A partly filled 5f shell has several states in r²SCAN, and a calculation can end in one that is up to 0.1 eV per atom above the lowest, with another gap and another ranking of the magnetic orders.", "r²SCAN puts the filled 5f levels of plutonium too high and the empty ones too low, so the real gap may be much wider than r²SCAN's.", "r²SCAN can choose the wrong magnetic order, or give one to a crystal that really has none."], "caution": "The crystal's structure or ground state is in some doubt; see the notes after the results.", "values": {"band_gap_eV": 2.12, "gap_type": null, "least_direct_gap_eV": null, "band_gap_with_spin_orbit_eV": null}, "structure": {"cell": {"a": 8.185, "c": 19.455}, "sites": [["Li", "3a", 0, 0, 0], ["Li", "9e", 0.5, 0, 0], ["Y", "9d", 0.5, 0, 0.5], ["Pu", "3b", 0, 0, 0.5], ["Se", "6c", 0, 0, 0.2505], ["Se", "18h", 0.1641, 0.8359, 0.0824]], "relaxed_in": "r²SCAN", "starting_structure": "a calculated one from the Alexandria database"}, "ground_state": {"method": "r²SCAN", "program": "dft", "energy_above_hull_meV_per_atom": 1, "band_gap_eV": 0.94, "band_gap_with_spin_orbit_eV": 0.82, "magnetic_order": "antiferromagnetic", "kind_of_order_is_decided_in_this_method": false}, "notes_on_the_results": {"notes": ["Whether the gap is direct is left open, since the calculated cell, of 32 atoms, is nearly 8 copies of a smaller one, whose bands it folds together.", "HSE06 with spin–orbit coupling isn't set up here for magnets. The change that the coupling makes in r²SCAN would leave a gap of 2.00 eV, but what it does to this partly filled shell there needn't hold in HSE06.", "The remaining notes are on the crystal's structure and ground state.", "The ground state's moments on plutonium are the spins alone, without the orbital moments that spin–orbit coupling brings. The real moments on plutonium, and their order, may be quite different, or they may vanish.", "The magnetic order is undecided, since the lowest states are too close to rank with confidence. The spins lie 8.0 Å or more apart and hardly couple, so they would be paramagnetic at all but the lowest temperatures.", "A distortion to a lower symmetry strains the crystal by up to 0.2%, which is averaged out in the structure that is given.", "The ground state's band edges weren't searched for again with spin–orbit coupling, so its gap with that may be too wide."]}, "run_times": {"this_property": ["HSE06 single point with band energies, 2 runs (32 atoms, 15 k-points, bands at 6 k-points, spin-polarised): 25 to 33 min each on 32 vCPUs (Intel Xeon).", "PBEsol+U single point, 2 runs (32 atoms, 4 k-points, spin-polarised): 39 to 62 s each on 4 vCPUs (Intel Xeon).", "PBEsol+U search for the lowest filling of the orbitals (32 atoms, 4 k-points, spin-polarised, light settings): 9.8 min on 4 vCPUs (Intel Xeon).", "Together these used 32 vCPU-hours."]}}